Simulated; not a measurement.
{"formula": "Sc3InSn2", "space_group": "C2/c", "property": "orbital make-up of the electronic states", "method": {"name": "r²SCAN, with Löwdin's projections of the states", "program": "our DFT code", "known_error": "In our tests on 61 crystals, our DFT code and VASP agreed within 0.05 eV on a centre and 1 point on a share nine times in ten, but another choice of orbitals often changes a share by 10 to 60% of itself, and typically moves a centre by 0.1 eV, or by 0.3 for an early metal's d and 0.7 for a metal's p."}, "notes": ["Our DFT code projects the states on free atoms' orbitals, made orthogonal by Löwdin's method, and our own script averages over energy, so counts and shares are approximate.", "A shell's centre is the mean energy of the middle 80% of its filled states, over all its element's atoms, and its marks are the means around their 10% and 90% points. Its count includes its share of the bonds, so a formally empty shell has one too.", "Energies are from the Fermi level, and states are counted down to −17 eV. A shell may have gaps between its marks, so its centre is a mean and needn't be a level. Weight in a distant band can pull a mark far out, and the centre too.", "Densities of states are of both spins, and are converged to about 5%, except beside narrow peaks and in dips. Those at the Fermi level are averaged over about 0.1 eV, so beside a steep edge they take in its tail.", "The rest of the states lies in shells that aren't named, such as most elements' outer s, or in no orbital, as between the atoms. Most metals' empty p shells aren't projected on, so their neighbours' counts and shares take in part of that weight.", "The d shell of Sc is wide enough to take in part of the neighbours' states, so its weight in the filled states and at the Fermi level can be too high.", "These states are calculated without spin–orbit coupling, which would split In 5p and Sn 5p."], "structure": {"cell": {"a": 15.679, "b": 5.975, "c": 5.972, "beta": 101.68}, "sites": [["Sc", "4e", 0, 0.1168, 0.25], ["Sc", "8f", 0.1691, 0.3791, 0.5835], ["In", "4e", 0, 0.6123, 0.25], ["Sn", "8f", 0.1638, 0.1191, 0.0693]], "relaxed_in": "r²SCAN", "starting_structure": "a calculated one from the Alexandria database"}, "values": {"filled_shells": {"Sc 3d": {"electrons_per_atom": 1.9, "centre_eV": -1.41, "lower_mark_eV": -5.0, "upper_mark_eV": -0.2}, "In 5s": {"electrons_per_atom": 1.2, "centre_eV": -5.42, "lower_mark_eV": -7.8, "upper_mark_eV": -1.8}, "In 5p": {"electrons_per_atom": 2.4, "centre_eV": -2.32, "lower_mark_eV": -6.5, "upper_mark_eV": -0.4}, "Sn 5s": {"electrons_per_atom": 1.4, "centre_eV": -7.44, "lower_mark_eV": -9.2, "upper_mark_eV": -3.3}, "Sn 5p": {"electrons_per_atom": 3.0, "centre_eV": -2.59, "lower_mark_eV": -5.8, "upper_mark_eV": -0.7}}, "states_at_the_fermi_level_per_eV_per_atom": 0.76, "mean_states_per_eV_per_atom_in_ranges_from_the_fermi_level": {"−1.5 to 0 eV": 0.73, "−0.3 to 0 eV": 0.8, "0 to 0.3 eV": 0.56, "0 to 1.5 eV": 0.69}, "shares_at_the_fermi_level_percent": {"Sc 3d": 64, "Sn 5p": 16, "In 5p": 13, "Sn 5s": 1, "In 5s": 1, "the rest": 6}, "states_at_the_fermi_level_per_eV_per_atom_of_its_element": {"Sc 3d": 0.96, "In 5s": 0.028, "In 5p": 0.6, "Sn 5s": 0.027, "Sn 5p": 0.36}}, "ground_state": {"method": "r²SCAN", "program": "our DFT code", "energy_above_hull_meV_per_atom": 107, "magnetic_order": "none"}, "notes_on_the_results": {"notes": ["Within 1.5 eV of the Fermi level the density of states, per eV and atom and averaged over about 0.1 eV, is highest (1.23) at the upper end of that range. Within 1.5 eV of the Fermi level it is lowest (0.34) at +0.35 eV."]}, "run_times": {"this_property": ["Our DFT code, r²SCAN single point with density of states (12 atoms, 294 k-points, 1,584-point k-mesh for the density of states): 62 s on 16 vCPUs (AMD EPYC)."]}}